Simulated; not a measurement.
{"formula": "Al2GeBr8", "space_group": "C2/m", "property": "electric field gradients and quadrupole couplings", "method": {"name": "r²SCAN+rVV10", "program": "dft", "known_error": "In our tests on 74 crystals, 83 quadrupole couplings of various elements lay typically 10% from the measured ones, and within 25% four times in five, though small ones can be far off."}, "notes": ["The gradients are for atoms at rest. Vzz is the tensor's principal value of largest size. A coupling is the size of eQVzz/h, for the isotope's tabulated quadrupole moment Q (Stone, IAEA, INDC(NDS)-0833, 2021). A site's number counts its element's sites in the structure's order.", "The remaining notes are on the crystal's structure and ground state.", "The gap of a halide in r²SCAN+rVV10 is typically 25 to 35% too narrow, by our tests."], "caution": "The crystal's structure or ground state is in some doubt; see the notes after the results.", "values": {"sites": {"Al": {"Vzz_1e21_V_per_m2": -1.39, "asymmetry": 0.38, "isotope": "27Al", "quadrupole_coupling_size_MHz": 4.91, "highest_NQR_line_MHz": 1.43}, "Ge": {"Vzz_1e21_V_per_m2": 1.71, "asymmetry": 0.7, "isotope": "73Ge", "quadrupole_coupling_size_MHz": 8.08, "highest_NQR_line_MHz": 1.29}, "Br1": {"Vzz_1e21_V_per_m2": 27.8, "asymmetry": 0.6, "Vzz_axis": "at 14° to its shortest bond (to Al)", "isotope": "79Br", "quadrupole_coupling_size_MHz": 208, "highest_NQR_line_MHz": 110}, "Br2": {"Vzz_1e21_V_per_m2": 31.2, "asymmetry": 0.01, "Vzz_axis": "towards a neighbouring Al", "isotope": "79Br", "quadrupole_coupling_size_MHz": 233, "highest_NQR_line_MHz": 116}, "Br3": {"Vzz_1e21_V_per_m2": -24.7, "asymmetry": 0.67, "Vzz_axis": "at 90° to its shortest bond (to Al)", "isotope": "79Br", "quadrupole_coupling_size_MHz": 184, "highest_NQR_line_MHz": 98.6}}}, "structure": {"cell": {"a": 13.546, "b": 8.077, "c": 6.407, "beta": 94.47}, "sites": [["Al", "4i", 0.1807, 0, 0.6294], ["Ge", "2a", 0, 0, 0], ["Br", "4i", 0.1771, 0, 0.2654], ["Br", "4i", 0.3418, 0, 0.7522], ["Br", "8j", 0.0927, 0.2267, 0.7466]], "relaxed_in": "r²SCAN+rVV10", "starting_structure": "a calculated one from the Open Quantum Materials Database"}, "ground_state": {"method": "r²SCAN+rVV10", "program": "dft", "energy_above_hull_meV_per_atom": 11, "magnetic_order": "none"}, "notes_on_the_results": {"notes": ["By Löwdin's projections, Br1's p orbital along the axis of Vzz holds 1.59 electrons, and the two across it 1.86 each on average; Br2's p orbital along the axis of Vzz holds 1.62 electrons, and the two across it 1.90 each on average; Br3's p orbital along the axis of Vzz holds 1.91 electrons, and the two across it 1.69 each on average. These counts move charge from anions to cations, so they compare only between sites with like neighbours, and to about 0.03 electron. In our tests such counts followed large changes of a gradient, but not always those of about 10%.", "The remaining notes are on the crystal's structure and ground state.", "The crystal's relaxation moved far from the starting structure.", "The crystal lies 11 meV per atom above another structure of this formula, one built by analogy with a form of Al₂VCl₈, in space group C2/c."]}, "run_times": {"this_property": ["r²SCAN+rVV10 single point with electric field gradients (11 atoms, 120 k-points): 9 s on 16 vCPUs (Intel Xeon).", "r²SCAN+rVV10 single point (11 atoms, 120 k-points): 6 s on 16 vCPUs (AMD EPYC).", "Together these used 4.0 vCPU-minutes."]}}